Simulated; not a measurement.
{"formula": "YRhO3", "space_group": "Pnma", "property": "dielectric response", "method": {"name": "r²SCAN perturbation theory, at 0 K", "program": "dft", "known_error": "In our tests against measurements, in r²SCAN, electronic permittivities over 5, in transition metals' compounds, were typically 16% too high (12 crystals), and static ones under 20 in those compounds were 13% off (10, mostly measured at room temperature)."}, "notes": ["In our tests on crystals that have gaps under 1.5 eV and no Pb or Bi, the electronic permittivity was up to 40% off.", "The indices and the reflectance, at normal incidence, hold well below the gap and above the vibrations, and the polarisability is by Clausius and Mossotti's relation. A single permittivity is a mean over directions, and the single index and the reflectance follow from the mean electronic permittivity. The principal indices are listed lowest first, and the birefringence is their spread.", "Tensors have x along a and y in the plane of a and b, and a Born tensor is that of the atom at its site's listed position, with a row for each direction of the field. An element's sites are numbered in the structure's order.", "The listed frequencies are harmonic, at Γ and transverse, with each degenerate set given once. Stability away from Γ wasn't calculated.", "The remaining notes are on the crystal's structure and ground state.", "In our tests on compounds of Rh, Ir, Pd, Pt or Au with oxygen or a halogen, the gap in r²SCAN was typically 30 to 50% narrower than HSE06's, which may itself be too wide."], "caution": "Some of these results are doubtful; see the notes after them.", "values": {"static_permittivity": 17.3, "electronic_permittivity": 8.31, "ionic_permittivity": 8.99, "refractive_index": 2.88, "principal_refractive_indices": [2.788, 2.869, 2.989], "birefringence": 0.201, "reflectance_below_the_gap": 0.235, "electronic_polarisability_Å3_per_formula_unit": 9.65, "static_permittivity_tensor": [[16.0, 0, 0], [0, 18.4, 0], [0, 0, 17.5]], "electronic_permittivity_tensor": [[8.93, 0, 0], [0, 7.77, 0], [0, 0, 8.23]], "born_charges_e": [{"site": "Y", "mean": 4.06, "tensor": [[4.18, 0, 0.18], [0, 3.85, 0], [0.26, 0, 4.16]]}, {"site": "Rh", "mean": 1.94, "tensor": [[2.19, -0.29, -0.69], [-0.67, 2.03, -0.9], [0.42, 0.48, 1.6]]}, {"site": "O1", "mean": -1.97, "tensor": [[-1.33, 0, -0.52], [0, -3.04, 0], [-0.59, 0, -1.53]]}, {"site": "O2", "mean": -2.02, "tensor": [[-2.52, 0.11, 0.79], [0.02, -1.42, -0.1], [0.93, -0.24, -2.11]]}], "infrared_active_frequencies_cm-1": [139, 147, 158, 177, 178, 200, 232, 239, 256, 261, 269, 273, 303, 310, 428, 463, 498, 514, 530, 548, 550, 554, 576, 581, 597], "permittivity_that_each_adds": [0.17, 0.57, 0.36, 1.85, 1.67, 0.84, 0.05, 0.41, 0.17, 0.11, 0.14, 0.03, 0.03, 0.2, 0.19, 0.05, 0.02, 0.47, 0.07, 0.3, 0.02, 0.09, 0.5, 0.29, 0.38], "other_optical_frequencies_cm-1": [72, 128, 128, 138, 145, 154, 168, 185, 221, 228, 258, 274, 275, 275, 321, 355, 398, 440, 456, 476, 489, 494, 509, 534, 535, 570, 584, 586, 591, 596, 610, 618], "highest_polar_longitudinal_frequency_cm-1": 655}, "structure": {"cell": {"a": 5.751, "b": 7.586, "c": 5.227}, "sites": [["Y", "4c", 0.0836, 0.25, 0.4705], ["Rh", "4a", 0, 0, 0], ["O", "4c", 0.4489, 0.25, 0.6317], ["O", "8d", 0.1907, 0.5615, 0.6775]], "relaxed_in": "r²SCAN", "starting_structure": "a calculated one from the Materials Project"}, "ground_state": {"method": "r²SCAN", "program": "dft", "energy_above_hull_meV_per_atom": 0, "magnetic_order": "none"}, "notes_on_the_results": {"notes": ["The k-mesh may be coarse for the vibrations. It wasn't refined further, since a small error in their forces would change the static permittivity by under 4%.", "The least direct gap is only 1.20 eV in r²SCAN, whose gaps are usually too narrow, so the electronic permittivity and the figures that grow with it may be too large. In our tests r²SCAN's ε∞ was 7% above measurement in GaAs, but 29% in Cu₂O, whose band edge has d states.", "Of the 8.99 that the ions add to the mean permittivity, 1.85 comes from the vibration at 177 cm⁻¹ (kinetic energy 50% Y and 41% Rh), 1.67 from that at 178 cm⁻¹ (61% Y and 30% Rh) and 0.84 from that at 200 cm⁻¹ (49% Y and 44% Rh). The lowest vibration that adds 0.1 or more is at 139 cm⁻¹ (63% Y and 29% Rh), and adds 0.17. The polar vibrations' mean frequency, weighted by what each adds and taken over inverse squares, is 208 cm⁻¹.", "The lowest optical vibration's kinetic energy is 54% Y, 27% O and 19% Rh, and the highest one's 99% O.", "The structure's symmetry forbids piezoelectricity."]}, "run_times": {"this_property": ["r²SCAN DFPT Γ-point phonons, permittivity and Born charges with their ground state (20 atoms, 96 k-points, further k-points of its own for the field's response): 4.9 min on 4 vCPUs (Intel Xeon 6975P-C)."]}}